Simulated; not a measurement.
{"material": "amorphous SiO₂/largely crystalline HfO₂ with an oxide layer of 75% Ba and 25% Dy", "family": "dipole layers between amorphous silica and largely crystalline hafnia", "design": {"dopant": "Ba", "codopant": "Dy", "share": 25}, "added_cations_1e14_per_cm2": {"Ba": 5.44, "Dy": 1.81}, "method": "Learned potentials made this structure. NEP89 quenched the two films, and PET-MAD relaxed them, and then, with every mass set to 25 u, melted the middle of the stack at 5000 K, held it at 3200 K for 4.5 ps, cooled it to 1400 K in 9 ps and then to 100 K, and relaxed it. r²SCAN in our DFT code at 500 eV (PAW, Γ point, dipole correction) then relaxed it for up to 12 steps, towards 0.12 eV/Å. Atoms tagged 0 stayed where the potentials put them, and those tagged 2 moved as one body. The undoped stacks' and crystalline oxides' values were calculated beforehand in our DFT code, with the same PAW files. A threshold shift is the vacuum step of a blank, which is the same stack with a layer of HfO₂, less this stack's. The learned potential is poor for open 4f shells, so it melted Y in place of Dy, and only the DFT relaxation tells the two apart. There Dy is trivalent, with its 4f electrons held in the core, so their levels are left out of the gap.", "check_against_measurements": "This method missed its check: for six elements, differences between mean shifts were 0.32 V off, where 0.25 was allowed and predicting no change gives 0.44. That supports a large change's direction, and not its size. The other quantities are unchecked. No measured shift was compared for Ba. Measured with Dy alone, in other stacks: about −0.25 V from a 1 nm cap, of which an unknown share reached the interface (Van Elshocht et al., Journal of Vacuum Science and Technology B 27, 209, 2009).", "limits": "There is no silicon channel, gate metal or fixed charge, and the layer was put at the interface by hand. The potentials have no explicit long-range electrostatics. PET-MAD's energies favour large dipoles more than r²SCAN's do, so it probably exaggerates differences between layers. The slab's free faces can set its gap. The melt's height is fixed by an assumed volume for each oxide, which the added thickness mostly repeats.", "note": "This is one small glass. Its step scatters from glass to glass by 0.6 to 1.2 V, depending on the layer, so only the mean of many is a prediction. A state's shares are as our DFT code divides it among the atoms, and another division would give other shares.", "caution": "Some of these results are doubtful; see the notes after them.", "zero_of_the_shifts": "The blank only adds HfO₂ to HfO₂, which should shift nothing, yet its vacuum step lies 0.26 ± 0.05 V from that of the stack with no layer, for an unknown cause. So the zero of these shifts is unsure by about that much, and those from the blank were mostly more negative than the measured ones.", "threshold_shift_of_all_cells_V": {"mean": -1.202, "standard_error": 0.08, "cells": 128, "mean_from_the_stack_with_no_layer": -0.937}, "r2SCAN": {"vacuum_step_hafnia_less_silica_eV": -2.208, "slab_gap_eV": 3.532, "highest_filled_state_shares": {"O": 0.94, "Si": 0.04, "Hf": 0.0, "Ba": 0.01, "Dy": 0.0}, "lowest_empty_state_shares": {"O": 0.4, "Si": 0.0, "Hf": 0.6, "Ba": 0.0, "Dy": 0.0}, "threshold_shift_V": 1.46, "largest_force_left_eV_per_angstrom": 0.074, "dopants": {"Ba": {"effective_coordination_number": 4.65, "oxygen_bond_angstrom": 2.67, "share_of_its_oxygens_on_Si": 0.73, "share_of_its_oxygens_on_Hf": 0.46}, "Dy": {"effective_coordination_number": 5.87, "oxygen_bond_angstrom": 2.303, "share_of_its_oxygens_on_Si": 0.62, "share_of_its_oxygens_on_Hf": 0.62}}, "Si_O_Si_bridges": 39, "oxygens_on_one_Si": 18, "O_O_bonds": 0}, "structure_from_the_learned_potentials": {"cell_angstrom": [10.5, 10.5, 29.0], "elements": "O Si Si O Si Si O O O O O O O O Si Si O Si O O Si O Si O O O O O O O O O Si Si Si Si O Si O O O O O O O O O Si Si Si O O Si O Si Si Si O O Si O Si O O O O O O O O Si O O O O Hf O Hf Hf O O Hf O O Hf O O O O O O O O O Hf O O O O Hf Hf O Hf Hf Hf O O Hf O Hf O O Hf Hf Hf O Hf O Hf Hf O Hf O O O O O O O O O O O O Hf O O Hf O O Hf Hf O O O Ba O Dy Ba Ba Ba Ba O O O O Dy O Ba O O", "tags": "00111101010010011110101010000111100000111001111110000100010111100000100121211221211121122222111212121221122221222221121211111112212111122221121211111111111111111", "positions_angstrom": [[3.792, 8.636, 7.403], [7.759, 6.128, 5.67], [9.542, 1.018, 9.069], [8.036, 9.383, 11.479], [10.468, 8.774, 8.65], [1.29, 0.14, 10.658], [2.529, 9.743, 5.474], [3.776, 5.209, 9.56], [0.84, 8.974, 7.277], [9.776, 7.323, 8.8], [9.82, 1.981, 7.805], [0.315, 0.647, 5.785], [0.889, 9.142, 10.005], [5.934, 2.507, 5.379], [5.158, 8.145, 8.144], [5.581, 10.38, 13.438], [6.641, 4.983, 11.183], [3.145, 1.324, 8.773], [6.625, 9.921, 14.589], [5.305, 6.587, 7.762], [8.415, 6.235, 15.144], [7.894, 6.068, 7.281], [2.846, 4.01, 10.251], [7.062, 10.428, 5.334], [6.61, 2.966, 9.528], [6.581, 5.103, 5.222], [7.075, 1.338, 7.532], [5.059, 8.904, 5.096], [7.426, 7.683, 5.261], [5.073, 8.204, 9.732], [0.957, 0.377, 12.195], [6.143, 0.329, 9.831], [7.625, 4.053, 10.337], [0.003, 4.905, 5.809], [1.467, 10.311, 6.558], [2.9, 5.617, 5.603], [6.392, 8.9, 7.402], [5.436, 4.038, 5.687], [1.363, 4.233, 10.805], [3.75, 3.638, 11.569], [8.67, 3.384, 11.383], [0.161, 3.307, 5.656], [8.515, 2.015, 5.483], [8.822, 7.242, 13.988], [1.908, 3.331, 13.535], [6.861, 5.671, 14.922], [2.854, 2.85, 9.142], [9.05, 3.216, 15.362], [6.106, 1.581, 8.792], [7.073, 1.446, 5.913], [10.377, 5.223, 7.408], [4.625, 1.343, 8.111], [3.629, 8.592, 5.767], [8.626, 4.938, 9.411], [6.535, 8.962, 5.762], [9.963, 1.967, 6.185], [4.356, 5.309, 8.027], [8.4, 6.886, 16.641], [9.2, 5.596, 5.088], [3.146, 4.261, 12.964], [2.83, 0.387, 10.111], [7.301, 0.187, 10.957], [9.397, 9.982, 8.571], [1.372, 5.433, 5.135], [4.016, 4.548, 5.016], [2.956, 5.472, 7.228], [5.168, 4.098, 7.302], [2.117, 0.875, 7.632], [2.871, 5.839, 13.02], [3.246, 7.139, 5.195], [9.157, 5.873, 8.26], [4.482, 0.939, 14.095], [4.381, 7.49, 23.984], [0.968, 9.46, 20.26], [0.883, 10.304, 23.939], [6.124, 10.182, 19.832], [6.116, 6.092, 18.044], [0.883, 3.684, 22.449], [4.383, 8.936, 22.462], [7.852, 8.99, 20.353], [6.135, 5.099, 21.968], [2.864, 0.015, 19.846], [7.915, 3.818, 20.28], [4.392, 1.454, 16.831], [4.382, 3.684, 22.452], [9.204, 2.518, 13.926], [2.36, 1.808, 19.057], [6.134, 10.349, 21.978], [0.882, 5.05, 23.924], [7.88, 10.304, 23.939], [7.885, 5.051, 23.924], [2.633, 5.098, 21.968], [4.374, 9.203, 20.389], [9.764, 2.311, 16.497], [0.869, 2.724, 17.942], [7.88, 2.246, 23.98], [0.855, 3.968, 20.383], [7.88, 7.491, 23.983], [6.522, 0.781, 12.32], [6.131, 6.346, 23.554], [6.308, 4.984, 19.786], [4.38, 2.244, 23.982], [0.883, 8.938, 22.465], [1.338, 8.069, 18.344], [9.698, 5.138, 19.899], [2.633, 2.57, 22.167], [9.633, 7.823, 22.173], [7.882, 8.937, 22.463], [9.631, 10.35, 21.983], [4.075, 2.741, 18.345], [6.131, 7.823, 22.171], [2.632, 10.35, 21.98], [9.632, 6.345, 23.554], [9.631, 1.103, 23.563], [2.632, 6.346, 23.554], [4.318, 3.884, 14.065], [2.442, 5.348, 19.815], [0.882, 2.246, 23.979], [9.533, 10.236, 19.82], [6.132, 1.099, 23.561], [2.605, 9.633, 18.131], [7.846, 7.757, 18.342], [9.804, 4.122, 18.215], [4.74, 1.15, 19.546], [2.966, 6.949, 18.868], [2.365, 4.195, 18.205], [7.728, 0.849, 19.463], [9.631, 2.571, 22.169], [4.386, 10.302, 23.936], [0.591, 6.491, 19.57], [4.383, 5.05, 23.925], [6.358, 9.071, 18.138], [4.348, 4.251, 20.134], [9.617, 8.806, 18.378], [6.097, 4.734, 16.568], [9.633, 5.098, 21.967], [6.13, 2.571, 22.168], [7.881, 3.685, 22.45], [2.633, 7.824, 22.172], [7.493, 3.275, 16.024], [3.574, 2.378, 15.226], [2.632, 1.101, 23.562], [7.984, 6.325, 19.752], [0.882, 7.49, 23.983], [1.292, 7.661, 16.496], [4.504, 9.354, 16.329], [8.43, 1.156, 10.229], [8.226, 2.504, 18.236], [9.12, 9.816, 13.957], [1.688, 5.501, 15.522], [6.627, 3.267, 13.107], [3.183, 7.82, 11.265], [6.168, 3.506, 18.344], [10.188, 1.358, 18.902], [1.888, 2.507, 16.238], [4.307, 3.983, 16.54], [0.172, 2.783, 12.048], [0.401, 1.322, 9.942], [6.758, 7.304, 12.064], [4.843, 9.101, 12.8], [9.414, 4.853, 15.206]]}, "structure_after_r2SCAN": {"cell_angstrom": [10.5, 10.5, 29.0], "elements": "O Si Si O Si Si O O O O O O O O Si Si O Si O O Si O Si O O O O O O O O O Si Si Si Si O Si O O O O O O O O O Si Si Si O O Si O Si Si Si O O Si O Si O O O O O O O O Si O O O O Hf O Hf Hf O O Hf O O Hf O O O O O O O O O Hf O O O O Hf Hf O Hf Hf Hf O O Hf O Hf O O Hf Hf Hf O Hf O Hf Hf O Hf O O O O O O O O O O O O Hf O O Hf O O Hf Hf O O O Ba O Dy Ba Ba Ba Ba O O O O Dy O Ba O O", "tags": "00111101010010011110101010000111100000111001111110000100010111100000100121211221211121122222111212121221122221222221121211111112212111122221121211111111111111111", "positions_angstrom": [[3.792, 8.636, 7.403], [7.759, 6.128, 5.67], [9.562, 1.004, 9.065], [8.047, 9.186, 11.32], [10.474, 8.761, 8.64], [1.338, 0.102, 10.615], [2.529, 9.743, 5.474], [3.823, 5.206, 9.57], [0.84, 8.974, 7.277], [9.778, 7.318, 8.796], [9.82, 1.981, 7.805], [0.315, 0.647, 5.785], [0.913, 9.114, 9.99], [5.934, 2.507, 5.379], [5.158, 8.145, 8.144], [5.755, 10.201, 13.392], [6.804, 4.784, 11.368], [3.149, 1.333, 8.758], [6.858, 9.704, 14.474], [5.305, 6.587, 7.762], [8.855, 6.244, 15.108], [7.894, 6.068, 7.281], [2.944, 3.981, 10.258], [7.062, 10.428, 5.334], [6.697, 2.917, 9.548], [6.581, 5.103, 5.222], [7.075, 1.338, 7.532], [5.059, 8.904, 5.096], [7.426, 7.683, 5.261], [5.089, 8.195, 9.729], [1.028, 0.34, 12.162], [6.151, 0.283, 9.792], [7.744, 3.963, 10.369], [0.003, 4.905, 5.809], [1.467, 10.311, 6.558], [2.9, 5.617, 5.603], [6.392, 8.9, 7.402], [5.436, 4.038, 5.687], [1.513, 4.25, 10.915], [3.921, 3.498, 11.474], [8.909, 3.28, 11.291], [0.161, 3.307, 5.656], [8.515, 2.015, 5.483], [9.238, 7.191, 13.897], [2.3, 3.21, 13.595], [7.303, 5.67, 14.924], [2.826, 2.859, 9.118], [9.51, 3.238, 15.384], [6.116, 1.565, 8.797], [7.073, 1.446, 5.913], [10.377, 5.223, 7.408], [4.625, 1.343, 8.111], [3.629, 8.592, 5.767], [8.608, 4.973, 9.435], [6.535, 8.962, 5.762], [9.963, 1.967, 6.185], [4.356, 5.309, 8.027], [8.885, 6.948, 16.58], [9.2, 5.596, 5.088], [3.502, 4.125, 12.925], [2.868, 0.386, 10.092], [7.332, 0.026, 10.866], [9.419, 9.977, 8.546], [1.372, 5.433, 5.135], [4.016, 4.548, 5.016], [2.956, 5.472, 7.228], [5.168, 4.098, 7.302], [2.117, 0.875, 7.632], [3.254, 5.708, 13.02], [3.246, 7.139, 5.195], [9.157, 5.873, 8.26], [4.712, 0.758, 14.123], [4.885, 7.537, 23.977], [1.467, 9.484, 20.275], [1.388, 10.351, 23.932], [6.631, 10.205, 19.81], [6.604, 6.1, 18.016], [1.387, 3.732, 22.442], [4.888, 8.983, 22.455], [8.357, 9.014, 20.342], [6.64, 5.146, 21.961], [3.374, 0.063, 19.854], [8.408, 3.853, 20.265], [4.865, 1.448, 16.78], [4.887, 3.731, 22.445], [9.614, 2.533, 13.945], [2.87, 1.865, 19.102], [6.639, 10.396, 21.971], [1.386, 5.097, 23.917], [8.385, 10.351, 23.932], [8.389, 5.098, 23.918], [3.138, 5.145, 21.962], [4.884, 9.246, 20.387], [10.264, 2.384, 16.519], [1.352, 2.783, 18.024], [8.385, 2.293, 23.973], [1.349, 3.992, 20.363], [8.385, 7.538, 23.976], [6.654, 0.619, 12.278], [6.636, 6.393, 23.547], [6.793, 5.009, 19.763], [4.885, 2.291, 23.976], [1.387, 8.985, 22.458], [1.86, 8.087, 18.351], [10.191, 5.193, 19.9], [3.138, 2.617, 22.16], [10.137, 7.87, 22.166], [8.387, 8.984, 22.456], [10.136, 10.397, 21.976], [4.548, 2.733, 18.269], [6.636, 7.87, 22.164], [3.136, 10.398, 21.973], [10.136, 6.392, 23.548], [10.135, 1.15, 23.556], [3.137, 6.393, 23.547], [4.742, 3.722, 13.935], [2.958, 5.377, 19.813], [1.387, 2.293, 23.972], [10.038, 10.251, 19.812], [6.636, 1.146, 23.554], [3.063, 9.699, 18.149], [8.35, 7.79, 18.308], [10.28, 4.181, 18.223], [5.247, 1.159, 19.477], [3.494, 7.023, 18.962], [2.877, 4.259, 18.189], [8.237, 0.874, 19.473], [10.136, 2.618, 22.162], [4.891, 10.349, 23.929], [1.091, 6.517, 19.548], [4.888, 5.097, 23.918], [6.867, 9.098, 18.118], [4.849, 4.289, 20.148], [10.129, 8.822, 18.364], [6.557, 4.721, 16.56], [10.138, 5.145, 21.96], [6.635, 2.618, 22.161], [8.386, 3.732, 22.443], [3.138, 7.871, 22.165], [7.961, 3.264, 16.038], [3.952, 2.317, 15.176], [3.137, 1.148, 23.555], [8.479, 6.359, 19.719], [1.387, 7.537, 23.976], [1.967, 7.633, 16.517], [4.899, 9.298, 16.361], [8.466, 1.048, 10.245], [8.716, 2.54, 18.252], [9.348, 9.731, 13.663], [2.117, 5.445, 15.501], [7.058, 3.026, 13.182], [3.258, 7.728, 11.243], [6.631, 3.524, 18.33], [10.674, 1.402, 18.936], [2.381, 2.497, 16.348], [4.779, 3.985, 16.441], [0.401, 2.733, 12.053], [0.436, 1.287, 9.928], [6.871, 7.124, 12.196], [4.963, 8.952, 12.777], [9.856, 4.869, 15.206]]}, "notes_on_the_results": {"known_limit": "Where our DFT code holds a lanthanide's 4f shell in the core, it uses pslibrary's PAW files with an added f projector. That projector was set by agreement with VASP, so a repeat in VASP isn't wholly independent. "}, "run_times": ["melt and quench of 2 cells with the learned potential PET-MAD, 64 runs (161 atoms): 2,192 to 5,043 s each on 4 vCPUs (AMD EPYC, Intel Xeon).", "r²SCAN relaxation in our DFT code, 128 runs (161 atoms): 113 to 1,314 s each on 16 vCPUs (AMD EPYC, Intel Xeon).", "HSE06 single point in our DFT code, 4 runs (161 atoms): 537 to 1,134 s each on 16 vCPUs (AMD EPYC, Intel Xeon)."]}